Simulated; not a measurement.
{"step": "MoHCl3* + H* → MoCl3* + H2*", "face": "Mo(110)", "about": "Part of a network of reactions for the thermal atomic layer deposition of Mo on itself. The slab was cut from the crystal at rev-vdW-DF2's lattice (a = 3.149 Å), and is 6.7 Å thick, with its lowest 50% of atoms held. In rev-vdW-DF2's tests of this slab with Cl, CO and an adatom, a finer k-mesh than the energies' moved an energy of adsorption by up to 0.03 eV (1.5%), a wider cell (where the site was the same) by 0.02 eV (0.8%), and more held layers by 0.02 eV (0.9%), where the percentages are of those energies' mean size. ", "method": "Plane-wave PAW DFT in our DFT code. rev-vdW-DF2 made the structures and vibrations, from starts that learned potentials proposed, and r²SCAN+rVV10, optB88-vdW and RPBE are single points on those structures. optB88-vdW is close kin to rev-vdW-DF2, so their agreement shows little, and RPBE has no dispersion, so it binds large fragments too weakly. A star marks what is adsorbed. Each fragment is alone in its cell on a clean face, where a film that grows is crowded and rough. Energies are electronic, with no zero-point energy unless they say so. The slab is Mo64, with its lowest 32 atoms held, in a cell of 1.12 nm² by 22.5 Å, with a dipole correction. Its k-mesh is 2×2 shifted for structures and 3×3 for energies, which are extrapolated from a Gaussian smearing of 0.2 eV. Each energy had a search for lower electronic states. rev-vdW-DF2's also tested for a magnet, and the other methods have spin only where it found one. Reactants and products are each at their lowest found, and apart, from runs that aren't among those timed here. For a metal complex that any cycle doses, a whole silane, H2, O2, O3 and N2O, that is only among the forms in which it lands from the gas.", "search": "The learned potential PET-MAD began 36 scans and 80 guesses with the bonds half made, and refined the lowest.", "known_errors": ["Against 9 binding energies of H, O and small molecules on Ru, Rh and Ir, derived from measurements, the mean absolute error was 0.33 eV (29% of the mean size) in rev-vdW-DF2, 0.49 (43%) in r²SCAN+rVV10, 0.33 (29%) in optB88-vdW and 0.29 (25%) in RPBE. In rev-vdW-DF2, all of them were too strong. RPBE's error is mostly that of NH₃ and two alkanes, which it binds too weakly or not at all. In rev-vdW-DF2, 7 differences between them of over 0.2 eV (0.61 on average) were 25% off, and 100% had the right sign. So rev-vdW-DF2 missed our pass mark (0.2 eV and 25%, with differences under 50% off and 85% right in sign). Trends between faces are barely tested. No measured case had a halogen, a precursor or a large ligand, or was on Mo or a compound.", "In all 26 whole reactions that were checked against tabulated enthalpies (of metal halides, carbonyls and RuO₄), all four methods put the way from the gaseous precursor to the film too far uphill, by a mean 1.6 to 1.9 eV a molecule (47% to 57% of the mean size). Their spread doesn't show this error, and how it's shared among the steps is unknown.", "A random 162 steps were searched again on PET-MAD alone, about three times as hard and from another seed. In rev-vdW-DF2 its top was over 0.1 eV lower (about 14% of a typical barrier) in 24, and that much higher in 11. Only 10 of the lower ones were converged saddles that lead to the products, and those were at most 0.5 eV lower.", "As a test of the program alone, VASP made r²SCAN+rVV10 single points on the same structures for 1099 steps of smaller fragments without spin. Its barriers differed from our DFT code's by a mean 0.004 eV (0.6% of their mean size), and by at most 0.03."], "outcome": "Its barrier is unknown, which doesn't show that the step is slow. The search with the potential found no path from these reactants to these products.", "reaction_energy_eV": {"rev-vdW-DF2": 1.5, "r²SCAN+rVV10": 1.63, "optB88-vdW": 1.5, "RPBE": 1.34, "range": "0.29 eV, 19% of their mean size (0.13 eV without RPBE)", "signs": "agree"}, "run_times": ["a search for a fragment's poses with the learned potential PET-MAD (69 atoms): 309 s on 16 vCPUs (AMD EPYC).", "a search for a step's saddles with the learned potential PET-MAD (70 atoms): 1,648 s on 16 vCPUs (Intel Xeon)."]}